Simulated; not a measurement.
{"formula": "BaZnB2O5", "space_group": "C2", "property": "Pockels effect", "method": {"name": "r²SCAN perturbation theory for χ⁽²⁾, the Raman tensors, the Born charges and the vibrations at Γ, in a clamped cell at 0 K and at low optical frequency", "program": "The DFT code, with our own scripts for combining those by Veithen, Gonze and Ghosez's formula", "known_error": "In our tests on ten bulk crystals with gaps over 1.5 eV in r²SCAN, a main entry was typically 16% from the measured one and 0.6 to 1.3 times it, but three or four times off against films of AlN and GaN, and other entries were rougher."}, "notes": ["r is in Voigt's notation, with x along a, y along b and z normal to both. Symmetry gives the entries that aren't listed, and all change sign in the inverted crystal.", "Each largest value is over all polarisations of the light and directions of the field. The field's sense, which isn't given, is the one that makes r positive, and its parts' signs follow that.", "A field E changes the refractive index n by −n³rE/2.", "The electrons' and the ions' parts are given for the six largest entries only.", "r²SCAN can make the gap of an oxide of Zn far too narrow and the electrons' response too large, as in our tests it made ZnO's d₃₃ three times what Zu et al. (arXiv:2304.14532) measured.", "The remaining notes are on the crystal's structure and ground state.", "The gap in r²SCAN is typically 20 to 30% too narrow, by our tests."], "structure": {"cell": {"a": 6.281, "b": 9.171, "c": 4.164, "beta": 99}, "sites": [["Ba", "2a", 0, 0, 0], ["Zn", "2b", 0, 0.4027, 0.5], ["B", "4c", 0.1725, 0.6915, 0.3748], ["O", "2b", 0, 0.7593, 0.5], ["O", "4c", 0.1999, 0.2776, 0.7821], ["O", "4c", 0.2122, 0.5465, 0.4103]], "relaxed_in": "r²SCAN", "starting_structure": "a calculated one, made by putting other elements into a structure from the Materials Project or the Crystallography Open Database and relaxing it with the learned potential PET-OMat"}, "values": {"largest_r_pm_per_V": 2.89, "largest_n3r_pm_per_V": 14.4, "largest_n3r_over_the_permittivity_along_the_field_pm_per_V": 1.86, "of_the_largest_r": {"light_polarised": "at θ = 52° from z and φ = 146° from x", "field": "at θ = 65° from z and φ = 128° from x", "electrons_part_pm_per_V": 1.29, "ions_part_pm_per_V": 1.6, "clamped_permittivity_along_the_field": 7.9, "vibrations_that_give_most": [{"frequency_cm-1": 102, "part_pm_per_V": 0.67, "kinetic_energy": "52% on Ba, 28% on Zn and 16% on O"}, {"frequency_cm-1": 159, "part_pm_per_V": 0.52, "kinetic_energy": "69% on O and 21% on Ba"}, {"frequency_cm-1": 396, "part_pm_per_V": 0.28, "kinetic_energy": "81% on O"}]}, "of_the_largest_n3r_over_the_permittivity": {"light_polarised": "at θ = 58° from z and φ = 138° from x", "field": "at θ = 54° from z and φ = 144° from x", "refractive_index": 1.714, "r_pm_per_V": 2.83, "electrons_part_pm_per_V": 1.28, "ions_part_pm_per_V": 1.55, "clamped_permittivity_along_the_field": 7.67, "vibrations_that_give_most": [{"frequency_cm-1": 159, "part_pm_per_V": 0.73, "kinetic_energy": "69% on O and 21% on Ba"}, {"frequency_cm-1": 102, "part_pm_per_V": 0.37, "kinetic_energy": "52% on Ba, 28% on Zn and 16% on O"}]}, "r_pm_per_V": {"r52": 2.01, "r41": 1.95, "r63": 1.5, "r12": -1.1, "r22": 1.1, "r61": -0.96, "r43": -0.7, "r32": -0.49}, "electrons_parts_pm_per_V": {"r52": 0.77, "r41": 0.75, "r63": 0.69, "r12": -0.65, "r22": 0.59, "r61": -0.65}, "ions_parts_pm_per_V": {"r52": 1.24, "r41": 1.19, "r63": 0.81, "r12": -0.45, "r22": 0.51, "r61": -0.31}, "refractive_indices_for_light_polarised": {"at θ = 13° from z and φ = 0° from x": 1.62, "at θ = 77° from z and φ = 180° from x": 1.724, "along b": 1.74}}, "ground_state": {"method": "r²SCAN", "program": "dft", "energy_above_hull_meV_per_atom": 9, "magnetic_order": "none"}, "notes_on_the_results": {"notes": ["The electrons' response keeps r²SCAN's own gap, which is about 4.2 eV on its k-mesh, though a mesh can miss the band edges. The cell is clamped, as above its acoustic resonances, so the part that a piezoelectric strain adds is left out.", "The product n³r is largest for about the same light and field as r."]}, "run_times": {"this_property": ["r²SCAN DFPT Raman tensors and χ⁽²⁾ with their ground state (9 atoms, 36 k-points, 96-point k-mesh for the density and further k-points of its own for the field's response): 29 s on 16 vCPUs (AMD EPYC).", "r²SCAN DFPT Γ-point phonons, permittivity and Born charges with their ground state (9 atoms, 80 k-points, further k-points of its own for the field's response): 14 s on 16 vCPUs (AMD EPYC).", "Together these used 11 vCPU-minutes."]}}